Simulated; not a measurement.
{"formula": "Ba2Sn4Bi5", "space_group": "C2/m", "property": "electric field gradients and quadrupole couplings", "method": {"name": "r²SCAN+rVV10", "program": "dft", "known_error": "In our tests on 74 crystals, 83 quadrupole couplings of various elements lay typically 10% from the measured ones, and within 25% four times in five, though small ones can be far off."}, "notes": ["The gradients are for atoms at rest. Vzz is the tensor's principal value of largest size. A coupling is the size of eQVzz/h, for the isotope's tabulated quadrupole moment Q (Stone, IAEA, INDC(NDS)-0833, 2021, and for Bi arXiv:2503.19488). A site's number counts its element's sites in the structure's order. The gradients are calculated with harder PAW data than usual, which can change the gradients at elements other than Bi by about a tenth.", "Spin–orbit coupling is left out, which can move the gradients at and beside Sn and Bi. In our tests it moved some heavy elements' by next to nothing, and Bi's in Bi₂Se₃ by over half."], "caution": "Some of these results are doubtful; see the notes after them.", "values": {"sites": {"Ba": {"Vzz_1e21_V_per_m2": 6.56, "asymmetry": 0.31, "isotope": "137Ba", "quadrupole_coupling_size_MHz": 37.4, "highest_NQR_line_MHz": 19.0}, "Sn1": {"Vzz_1e21_V_per_m2": -10.6, "asymmetry": 0.76}, "Sn2": {"Vzz_1e21_V_per_m2": 12.5, "asymmetry": 0.11}, "Bi1": {"Vzz_1e21_V_per_m2": 35.3, "asymmetry": 0.21, "Vzz_axis": "at 88° to its shortest bond (to Sn)", "isotope": "209Bi", "quadrupole_coupling_size_MHz": 360, "highest_NQR_line_MHz": 59.8}, "Bi2": {"Vzz_1e21_V_per_m2": -57.4, "asymmetry": 0.65, "Vzz_axis": "at 84° to its shortest bond (to Sn)", "isotope": "209Bi", "quadrupole_coupling_size_MHz": 586, "highest_NQR_line_MHz": 94.3}}}, "structure": {"cell": {"a": 13.03, "b": 6.93, "c": 10.324, "beta": 125.21}, "sites": [["Ba", "4i", 0.2389, 0, 0.7414], ["Sn", "4i", 0.286, 0, 0.1209], ["Sn", "4i", 0.2854, 0, 0.4017], ["Bi", "2a", 0, 0, 0], ["Bi", "8j", 0.0361, 0.2391, 0.3064]], "relaxed_in": "r²SCAN+rVV10", "starting_structure": "a calculated one from the Alexandria database"}, "ground_state": {"method": "r²SCAN+rVV10", "program": "dft", "energy_above_hull_meV_per_atom": 134, "magnetic_order": "none"}, "notes_on_the_results": {"notes": ["By Löwdin's projections, Bi1's p orbital along the axis of Vzz holds 0.91 electrons, and the two across it 1.08 each on average; Bi2's p orbital along the axis of Vzz holds 1.25 electrons, and the two across it 0.97 each on average. These counts move charge from anions to cations, so they compare only between sites with like neighbours, and to about 0.03 electron. In our tests such counts followed large changes of a gradient, but not always those of about 10%.", "At Ba, Sn1 and Sn2, a coarser mesh of k-points may change the gradient by up to a quarter, or by 0.04 × 10²¹ V/m² where it is small."]}, "run_times": {"this_property": ["r²SCAN+rVV10 single point with electric field gradients, 2 runs (11 atoms, 800 eV cutoff): 59 s (245 k-points) and 83 s (500 k-points) on 16 vCPUs (AMD EPYC).", "r²SCAN+rVV10 single point (11 atoms, 245 k-points): 25 s on 16 vCPUs (AMD EPYC).", "Together these used 45 vCPU-minutes."]}}